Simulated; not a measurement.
{"formula": "CuMn2CrO6", "space_group": "P1", "property": "magnetic ground state among collinear orders", "method": {"name": "r²SCAN+U (U = 1.7 eV on Mn and 1 eV on Cr)", "program": "dft", "known_error": "On oxides and halides with a U in our tests, it told rightly whether a magnet has a net moment or is an antiferromagnet in 158 of 184, missed measured ordered moments by 0.3 μB on average, and gave an order to 10 of 11 that really have none. Its competing phases and elements may have used any of our builds. Put on one zero, their energies agreed within 0.13 meV per atom in nine of ten, but about one magnetic run in fifty ended in another state."}, "notes": ["The moments are spins alone, and a site's is that within a sphere whose radius is about 0.4 of its atom's shortest bond.", "A label such as Mn2 counts that element's sites, in the structure's order.", "The polarisation is averaged over about 0.1 eV.", "r²SCAN binds monovalent Cu in oxides too weakly against divalent Cu and the metal, by about 0.1 eV for each Cu atom in our test against measurement. So it makes Cu₂O unstable against CuO and Cu, though the real one is stable.", "With a U, an order of the d orbitals can distort a crystal far more than it really does."], "caution": "Some of these results are doubtful; see the notes after them.", "values": {"magnetic_order": "ferrimagnetic", "kind_of_order_is_decided_in_this_method": false, "net_moment_μB_per_formula_unit": 9.0, "magnetisation_T": 1.06, "site_moments_μB": {"Cu": -0.63, "Mn2": 2.83, "Mn1": 3.38, "Cr": 2.3, "O6": -0.07, "O4": -0.04, "O2": -0.11, "O5": -0.07, "O1": -0.11, "O3": -0.05}, "spin_polarisation_at_fermi_level_percent": 100, "whole_band_gap_of_the_insulating_spin_eV": 2.9, "list_of_orders_from_another_structure_or_filling": [{"order": "parallel spins on Mn and Cr with Cu opposed", "energy_meV_per_magnetic_atom": 0}, {"order": "spins opposed in none of the Cr–Mn pairs at 2.73 Å, 1/3 at 2.91 Å, 2/3 at 3.41 Å, 1/3 of the Mn–Mn pairs at 3.61 Å and 1/3 at 3.74 Å", "energy_meV_per_magnetic_atom": 81}, {"order": "spins opposed in all of the Cr–Mn pairs at 2.73 Å, 2/3 at 2.91 Å, 1/3 at 3.41 Å, 1/3 of the Mn–Mn pairs at 3.61 Å and 1/3 at 3.74 Å", "energy_meV_per_magnetic_atom": 84}, {"order": "Cr opposed to Mn (spins opposed in all of the Cr–Mn pairs at 2.73 Å, all at 2.91 Å, all at 3.41 Å, none of the Mn–Mn pairs at 3.61 Å and none at 3.74 Å)", "energy_meV_per_magnetic_atom": 87}]}, "structure": {"cell": {"a": 4.878, "b": 4.991, "c": 5.24, "alpha": 63.92, "beta": 89.06, "gamma": 62.34}, "sites": [["Cu", "1a", 0, 0, 0], ["Mn", "1a", 0.2854, 0.4409, 0.8717], ["Mn", "1a", 0.7994, 0.4135, 0.3994], ["Cr", "1a", 0.4885, 0.0295, 0.4674], ["O", "1a", 0.0868, 0.2348, 0.1824], ["O", "1a", 0.1873, 0.2363, 0.674], ["O", "1a", 0.4352, 0.4881, 0.1914], ["O", "1a", 0.5585, 0.5647, 0.6537], ["O", "1a", 0.7089, 0.8753, 0.1985], ["O", "1a", 0.875, 0.9482, 0.6651]], "relaxed_in": "r²SCAN+U (U = 1.7 eV on Mn and 1 eV on Cr)", "starting_structure": "a calculated one from the Alexandria database"}, "ground_state": {"method": "r²SCAN+U", "program": "dft", "energy_above_hull_meV_per_atom": 38}, "notes_on_the_results": {"notes": ["By their coarse meshes of k-points, the list's energies can be several meV off.", "The runs in the list of orders had another structure, spin state or filling of the orbitals than the ground state, so their energies don't measure the coupling of its spins.", "The crystal's relaxation began in space group R3 with 10 atoms in the primitive cell, and didn't keep that symmetry.", "Spins are parallel out to 2.74 Å, and opposed in all of the Cu–Mn2 pairs at 2.76 Å and in none of the Cr–Mn2 pairs at 2.86 Å. The pairs that O bridges at over 140° are Mn–O–Mn at 3.68 Å (143°) and 4.01 Å (140°), all parallel.", "This is the lowest state found from 32 collinear starts. The list's distances and energies, per Cu or Mn or Cr atom, are from rougher runs with fewer k-points, on the structure to which parallel spins first relaxed. With the two compared states relaxed and with the full k-points, the best other state whose large spins aren't parallel lies 13.4 meV per Cu or Mn or Cr atom higher. The gap depends on the magnetic order: on the k-points of the final runs in r²SCAN+U, an order with opposed spins at +13.4 meV per Cu or Mn or Cr atom has a gap of about 0.5 eV, where the given order has none. The list leaves out further states, from +85 up.", "Parallel spins gain 23 meV per Cu or Mn or Cr atom by a distortion that changes the crystal's symmetry, to which an opposed order led, and the comparison allows for that.", "The electrons with a U may settle in several states, and this is the lowest that a search found in this cell. The orbitals with a U have less symmetry than the starting structure, and the atoms were free to follow.", "It is a half-metal, with its gap in the minority spin.", "The crystal comes out as a metal with its U, which suits insulators: a U favours moments, and an order of charges or orbitals that would open a gap can be missed."]}}